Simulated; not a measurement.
{"formula": "CrNp8S17", "space_group": "C2/m", "property": "Mössbauer parameters", "of": {"nucleus": "237Np"}, "method": {"name": "r²SCAN", "program": "dft", "known_error": "In our tests its isomer shifts missed 6 measured ones by 6 mm/s on average, of a range of 92."}, "notes": ["The parameters are for atoms at rest. They are calculated with harder PAW data than usual. Velocities are for the γ ray of 59.54 keV. The coupling is eQVzz, for the ground level's tabulated quadrupole moment Q of +3886 mb (Stone, IAEA, INDC(NDS)-0833, 2021). A site's number counts its element's sites in the structure's order.", "The isomer shift is against NpAl₂, from the density at the nucleus by a straight line that is fitted to the measured shifts of 6 sites. So few sites, of which only one is in a metal, make the known error itself unsure. The one of Np(VI) was missed by 16 mm/s when it was left out of the fit. We haven't compared this nucleus's calculated couplings with measured ones.", "Spin–orbit coupling is left out, which can move the gradients at and beside Np. In our tests it moved some heavy elements' by next to nothing, and Bi's in Bi₂Se₃ by over half.", "The gradients are those of the magnetic state, whose order, uneven filling of the orbitals or slight distortion can give a site a gradient or an asymmetry that the structure's symmetry forbids.", "The remaining notes are on the crystal's structure and ground state.", "A partly filled 5f shell has several states in r²SCAN, and a calculation can end in one that is up to 0.1 eV per atom above the lowest, with another gap and another ranking of the magnetic orders.", "The ground state's moments on neptunium are the spins alone, without the orbital moments that spin–orbit coupling brings. The real moments on neptunium, and their order, may be quite different, or they may vanish.", "r²SCAN puts the filled 5f levels of neptunium too high and the empty ones too low, which can close a gap, and then makes its magnetic order unreliable.", "r²SCAN can give a metal moments that are too large, or that the real one lacks, and can choose the wrong order."], "caution": "The crystal's structure or ground state is in some doubt; see the notes after the results.", "values": {"sites": {"Np1": {"isomer_shift_mm_per_s": 0, "quadrupole_coupling_mm_per_s": null}, "Np2": {"isomer_shift_mm_per_s": 10, "quadrupole_coupling_mm_per_s": null}, "Np3": {"isomer_shift_mm_per_s": 3, "quadrupole_coupling_mm_per_s": null}}, "mean_isomer_shift_mm_per_s": 4}, "structure": {"cell": {"a": 13.305, "b": 8.459, "c": 10.419, "beta": 101.45}, "sites": [["Cr", "2a", 0, 0, 0], ["Np", "4i", 0.2105, 0, 0.4563], ["Np", "4i", 0.3201, 0, 0.975], ["Np", "8j", 0.0587, 0.2435, 0.7066], ["S", "2c", 0, 0, 0.5], ["S", "4i", 0.0579, 0, 0.2273], ["S", "4i", 0.2099, 0, 0.7192], ["S", "4i", 0.3047, 0, 0.245], ["S", "4i", 0.4781, 0, 0.8279], ["S", "8j", 0.1276, 0.3011, 0.4679], ["S", "8j", 0.1315, 0.1873, 0.9696]], "relaxed_in": "r²SCAN", "starting_structure": "a guess, made by putting other elements into another crystal's structure, and relaxing or resizing it with learned potentials"}, "ground_state": {"method": "r²SCAN", "program": "dft", "energy_above_hull_meV_per_atom": 2, "magnetic_order": "ferromagnetic", "kind_of_order_is_decided_in_this_method": false}, "notes_on_the_results": {"notes": ["At Np1 the calculation gives a quadrupole coupling eQVzz of −14.78 mm/s, from Vzz = −7.55 at 39° to its shortest bond (to S) and η = 0.25, with Vzz in 10²¹ V/m².", "At Np2 the calculation gives a quadrupole coupling eQVzz of −18.17 mm/s, from Vzz = −9.28 along b and η = 0.24, with Vzz in 10²¹ V/m².", "At Np3 the calculation gives a quadrupole coupling eQVzz of +14.67 mm/s, from Vzz = +7.50 at 66° to its shortest bond (to S) and η = 0.83, with Vzz in 10²¹ V/m².", "No quadrupole coupling is given as a value, since the f shell may be partly filled, and this calculation can't be relied on for which of its orbitals are filled.", "No hyperfine field is given, since at Np it usually comes mostly from the 5f electrons' orbital moment, which needs spin–orbit coupling.", "The remaining notes are on the crystal's structure and ground state.", "The magnetic order is undecided, since the lowest states are too close to rank with confidence.", "The ground state's bands, in r²SCAN, touch or overlap only slightly, and that functional can close a real gap.", "Spin–orbit coupling takes the ground state's density of states at the Fermi level from 0.11 to 0.00 per eV per atom."]}, "run_times": {"this_property": ["r²SCAN single point with electric field gradients, with its SCF unconverged, 2 runs (26 atoms, spin-polarised, 800 eV cutoff): 23 min (100 k-points) and 42 min (192 k-points) on 16 vCPUs (Intel Xeon).", "r²SCAN single point with electric field gradients, 2 runs (26 atoms, spin-polarised, 800 eV cutoff): 36 min (100 k-points) and 59 min (192 k-points) on 32 vCPUs (Intel Xeon).", "Together these used 68 vCPU-hours."]}}